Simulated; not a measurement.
{"formula": "BiTiRuO6", "space_group": "P312", "property": "electric field gradients and quadrupole couplings", "method": {"name": "r²SCAN", "program": "dft", "known_error": "In our tests on 74 crystals, none a known magnet or with a U, 83 quadrupole couplings lay typically 10% from the measured ones, but small ones can be far off, and in four salts with nearly degenerate d orbitals Fe's Mössbauer splittings were mostly 1.6 to 3 times too large."}, "notes": ["The gradients are for atoms at rest. Vzz is the tensor's principal value of largest size. A coupling is the size of eQVzz/h, for the isotope's tabulated quadrupole moment Q (Stone, IAEA, INDC(NDS)-0833, 2021, and for Bi arXiv:2503.19488). The gradients are calculated with harder PAW data than usual, which can change the gradients at elements other than Bi by about a tenth.", "Spin–orbit coupling is left out, which can move the gradients at and beside Bi. In our tests it moved some heavy elements' by next to nothing, and Bi's in Bi₂Se₃ by over half.", "The gradients are those of the magnetic state, whose order, uneven filling of the orbitals or slight distortion can give a site a gradient or an asymmetry that the structure's symmetry forbids. Where it makes a site's atoms differ, the largest is given. An NQR line leaves out the hyperfine field of that order, which would split it.", "The remaining notes are on the crystal's structure and ground state.", "The ground state's two gaps alone don't show whether spin–orbit coupling has inverted the bands.", "With spin–orbit coupling a gap in r²SCAN is usually too narrow, unless the bands are inverted, so it needn't be nearer the real one than the gap without.", "The magnetic orders were compared without spin–orbit coupling, which is strong on Ru, and can change which is lowest.", "r²SCAN can choose the wrong magnetic order, or give one to a crystal that really has none."], "caution": "The crystal's structure or ground state is in some doubt; see the notes after the results.", "values": {"sites": {"Bi": {"Vzz_1e21_V_per_m2": -9.64, "asymmetry": 0.03, "Vzz_axis": "along c", "isotope": "209Bi", "quadrupole_coupling_size_MHz": 98.4, "highest_NQR_line_MHz": 16.4}, "Ti": {"Vzz_1e21_V_per_m2": 1.0, "asymmetry": 0.03, "isotope": "49Ti", "quadrupole_coupling_size_MHz": 6.0, "highest_NQR_line_MHz": 1.28}, "Ru": {"Vzz_1e21_V_per_m2": 1.09, "asymmetry": 0.09, "isotope": "101Ru", "quadrupole_coupling_size_MHz": 12.1, "highest_NQR_line_MHz": 3.62}, "O": {"Vzz_1e21_V_per_m2": 5.97, "asymmetry": 0.57, "isotope": "17O", "quadrupole_coupling_size_MHz": 3.69, "highest_NQR_line_MHz": 1.05}}}, "structure": {"cell": {"a": 5.147, "c": 4.957}, "sites": [["Bi", "1a", 0, 0, 0], ["Ti", "1d", "1/3", "2/3", 0.5], ["Ru", "1f", "2/3", "1/3", 0.5], ["O", "6l", 0.3692, 0.0012, 0.2837]], "relaxed_in": "r²SCAN", "starting_structure": "a calculated one, made by putting other elements into a structure from the Materials Project or the Crystallography Open Database and relaxing it with the learned potential PET-OMat"}, "ground_state": {"method": "r²SCAN", "program": "dft", "energy_above_hull_meV_per_atom": 0, "magnetic_order": "antiferromagnetic"}, "notes_on_the_results": {"notes": ["By Löwdin's projections, Bi's p orbital along the axis of Vzz holds 0.50 electrons, and the two across it 0.47 each on average. These counts move charge from anions to cations, so they compare only between sites with like neighbours, and to about 0.03 electron. In our tests an imbalance of under 0.2 electron followed the gradient poorly.", "The remaining notes are on the crystal's structure and ground state.", "Without a U, the gap in r²SCAN of a compound with moments on an open d shell can be several times too narrow."]}, "run_times": {"this_property": ["r²SCAN single point with electric field gradients (18 atoms, 180 k-points, spin-polarised, 800 eV cutoff): 61 s on 16 vCPUs (AMD EPYC).", "r²SCAN single point (18 atoms, 180 k-points, spin-polarised): 26 s on 16 vCPUs (AMD EPYC).", "Together these used 23 vCPU-minutes."]}}